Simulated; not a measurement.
{"formula": "YAu4In", "space_group": "Cmmm", "property": "relaxed structure and formation energy", "method": {"name": "r²SCAN", "program": "dft", "known_error": "On alloys and other crystals with few anions or none in our tests, it missed measured formation enthalpies by 0.05 eV per atom and volumes by 1.5% on average. Its competing phases and elements may have used any of our builds. Put on one zero, their energies agreed within 0.13 meV per atom in nine of ten, but about one magnetic run in fifty ended in another state."}, "notes": ["A learned potential took the relaxation's first steps, and DFT finished it. No distortion of lower symmetry was looked for, except any that an order of spins or orbitals brings, so the crystal may be unstable against one.", "The values with spin–orbit coupling rest on a further run, with no atom moved. All the others leave it out.", "The hull is built from a list of measured and predicted phases of these elements, in the same method. Most of those were relaxed by a learned potential and then loosely by DFT, which in a few left the potential's cell as it was.", "In our tests the cohesive energies of 22 transition metals missed by 0.4 eV per atom on average, and a compound carries its elements' errors in proportion.", "The states at the Fermi level are averaged over about 0.1 eV.", "A label such as Au1 counts that element's sites, in the structure's order.", "The formation energy is relative to hcp Y (ferromagnetic in r²SCAN, unlike the real metal; the moments lower that metal by about 40 meV per Y atom), fcc Au and tetragonal In."], "values": {"formation_energy_eV_per_atom": -0.566, "energy_above_hull_meV_per_atom": 33, "cohesive_energy_eV_per_atom": 3.93, "band_gap_eV": 0.0, "states_at_fermi_level_per_eV_per_atom": 0.36, "unenhanced_sommerfeld_coefficient_mJ_per_K2_per_mol_of_atoms": 0.85, "density_g_per_cm3": 13.89, "volume_Å3_per_atom": 19.76, "magnetic_order": "none", "formation_energy_with_spin_orbit_eV_per_atom": -0.569, "band_gap_with_spin_orbit_eV": 0.0, "states_at_fermi_level_with_spin_orbit_per_eV_per_atom": 0.38, "dimensions_of_bonding": 3, "is_polar": false, "nearest_neighbours_Å": {"Au–Au": 2.93, "Au–In": 2.97, "Y–Au": 2.97}, "neighbours": {"Y": "10 Au (4 at 2.97, 4 at 2.99 and 2 at 3.03 Å)", "Au1": "5 Au (2 at 2.95, 2 at 2.97 and 1 at 3.03 Å), 2 In at 2.97 Å and 3 Y (2 at 2.97 and 1 at 3.03 Å)", "Au2": "5 Au (2 at 2.93, 2 at 2.95 and 1 at 3.11 Å), 2 Y at 2.99 Å and 3 In at 2.99 Å", "In": "10 Au (4 at 2.97 and 6 at 2.99 Å)"}, "shortest_distances_of_other_pairs_Å": {"Y–In": 3.61}, "lowest_mixture_of_other_formulas": [{"formula": "YAu3", "space_group": "Pmmn", "share_of_atoms": 0.667, "formation_energy_eV_per_atom": -0.759, "structure_is_from": "the Materials Project"}, {"formula": "AuIn", "space_group": "Cmcm", "share_of_atoms": 0.333, "formation_energy_eV_per_atom": -0.28, "structure_is_from": "our own calculations"}], "energy_above_that_mixture_meV_per_atom": 33}, "structure": {"cell": {"a": 5.116, "b": 9.091, "c": 5.098}, "sites": [["Y", "2a", 0, 0, 0], ["Au", "4i", 0, 0.3333, 0], ["Au", "4j", 0, 0.1709, 0.5], ["In", "2c", 0.5, 0, 0.5]], "relaxed_in": "r²SCAN", "before_relaxation": {"source": "a calculated one from the Alexandria database", "space_group": "Cmmm", "cell": {"a": 5.132, "b": 9.307, "c": 5.096}, "sites": [["Y", "2a", 0, 0, 0], ["Au", "4i", 0, 0.3318, 0], ["Au", "4j", 0, 0.1708, 0.5], ["In", "2c", 0.5, 0, 0.5]]}}, "notes_on_the_results": {"notes": ["Another structure of this formula, one built by analogy with a form of YCu₄In, in space group F-43m, lies 96 meV per atom above the crystal.", "No lower state came from starting with parallel or opposed spins."]}, "run_times": {"relaxation_and_ground_state": ["The learned potential PET-MAD, first guess at the structure, which DFT may not use (6 atoms): 9 s on 4 vCPUs (AMD EPYC).", "r²SCAN single point, 9 runs: from 8 s (6 atoms, 256 k-points, light settings) to 20 s (12 atoms, 128 k-points, spin-polarised, light settings) on 4 vCPUs (AMD EPYC), summing to 1.9 min.", "r²SCAN single point, 2 runs (12 atoms, 128 k-points, spin-polarised, light settings): 9 to 13 s each on 16 vCPUs (AMD EPYC).", "r²SCAN relaxation (6 atoms, 300 k-points, 5 steps): 17 s on 4 vCPUs (AMD EPYC).", "r²SCAN relaxation (6 atoms, 720 k-points, 5 steps): 12 s on 16 vCPUs (AMD EPYC).", "r²SCAN single point with band energies (6 atoms, 448 k-points, bands at 312 k-points): 7 s on 16 vCPUs (AMD EPYC).", "r²SCAN single point with density of states (6 atoms, 6×6×6 k-mesh, 12×12×12 k-mesh for the density of states): 14 s on 4 vCPUs (AMD EPYC).", "r²SCAN+SOC single point with density of states (6 atoms, 6×6×6 k-mesh, 12×12×12 k-mesh for the density of states): 32 s on 16 vCPUs (AMD EPYC).", "Together these used 30 vCPU-minutes."]}}